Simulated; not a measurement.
{"formula": "SrAu2Bi2", "space_group": "I4/mmm", "property": "optical response and colour of a metal", "method": {"name": "r²SCAN+rVV10", "program": "dft", "known_error": "In our tests on 21 metals, its reflectance near 633 nm missed the measured one by 4 percentage points in the median, but by 19 to 28 in copper, TiN and AuAl₂, and in an earlier test by 38 in VN."}, "notes": ["The spectrum is that of independent particles, without local fields or spin–orbit coupling. The free electrons' damping isn't calculated, but taken as 0.1 eV. The transitions between bands are smeared by 0.1 eV, and their lifetimes, which would smooth peaks and dips, are left out.", "A reflectance is a flat surface's at normal incidence, and the colour is that of its mirror reflection in daylight. They and ε are means over polarisations. The film is free-standing and has that mean ε, and the sunlight is AM1.5G. The sphere is far smaller than the wavelength, and a value for a range is a mean over photon energy.", "r²SCAN+rVV10 puts the filled d bands of Au too high, so any transitions from them begin too low, in a true metal by some tenths of an eV.", "The lowest plasmon is taken as the first energy at which ε₁ rises through zero with an ε₂ under 2, or under 5 if that zero is sharp. The strongest peak of energy loss can lie far higher. Over 8 eV ε₁ often grazes zero, so the plasmon can be many eV wide, and another zero could have counted. Its energy hasn't been tested against measurement."], "structure": {"cell": {"a": 4.619, "c": 12.942}, "sites": [["Sr", "2a", 0, 0, 0], ["Au", "4e", 0, 0, 0.3986], ["Bi", "4d", 0, 0.5, 0.25]], "relaxed_in": "r²SCAN+rVV10", "starting_structure": "a calculated one from the Alexandria database"}, "values": {"unscreened_plasma_energy_of_free_electrons_eV": 5.58, "least_unscreened_plasma_energy_over_polarisations_eV": 1.88, "polarisation_of_plasmon_and_onset": "across c", "lowest_plasmon_eV": 11.46, "interband_onset_eV": null, "reflectance_percent": {"450 nm": 49, "550 nm": 50, "633 nm": 53, "650 nm": 53}, "permittivity_at_633_nm": {"ε1": 6.2, "ε2": 17}, "interband_ε2": {"0.5 eV": 29, "0.75 eV": 22, "1 eV": 13, "1.25 eV": 9.9, "1.5 eV": 8.7, "2 eV": 18, "3 eV": 13, "5 eV": 7.0}, "colour_CIELAB": {"L*": 77, "a*": 2, "b*": 2, "C*": 3}, "sunlight_absorbed_by_an_opaque_piece_percent": 40, "daylight_through_a_10_nm_film_percent": 26, "width_of_hyperbolic_range_eV": 0.81, "absorption_of_a_small_sphere_in_water_um2_per_um3": {"400 to 700 nm": 19, "700 to 1350 nm": 5.0}, "mean_interband_ε2_from_800_to_2500_nm": 16}, "ground_state": {"method": "r²SCAN+rVV10", "program": "dft", "energy_above_hull_meV_per_atom": 63, "magnetic_order": "none"}, "notes_on_the_results": {"notes": ["The free electrons' plasma energy is 5.58 eV (6.7 across c and 1.9 along c). The plasmon is given for light polarised across c, where the crystal conducts best. That polarisation's ε₁ first rises through zero at 2.61 eV, but with an ε₂ of 11 that is too damped to count as a plasmon. The lowest zero that is sharp, or has little loss, is the plasmon at 11.46 eV.", "Up to 8 eV, the mean ε₂ of the transitions between bands has a local peak of 19 at 2.1 eV. For light polarised across c, the ε₂ of the transitions between bands is already over 1 at 0.3 eV, the lowest energy that is looked at, so no onset is given. A clear window, in which it stays under 1 just above the plasmon, is looked for only where the plasmon lies under 5 eV.", "At 633 nm, by axis, ε is −3.5 + 11i across c and 25 + 31i along c. Depending on the polarisation, it reflects 51% across c and 57% along c, a contrast of 5 points by the unrounded values.", "The absorption of a small sphere of it in water has no strong, clear peak between 0.5 and 5 eV, but rises to 78 μm² per μm³ by 5 eV. The sphere's plasmon needs ε₁ near −3.5 and a small ε₂.", "From 0.84 eV to 1.65 eV the crystal is hyperbolic: ε₁ is negative for one polarisation and positive for another, and in both larger in size than ε₂. The loss matters least at 1.26 eV, where ε is −24 + 12i across c and 19 + 9.6i along c. Its lower end is set by the positive ε₁, and just beyond it ε is 13 + 14i along c. Its upper end is set by the negative ε₁, and just beyond it ε is −8.5 + 8.6i across c."]}, "run_times": {"this_property": ["r²SCAN+rVV10 single point with independent-particle optics (5 atoms, 512 k-points, 85 bands, k·p interpolation between the k-points): 71 s on 4 vCPUs (AMD EPYC)."]}}